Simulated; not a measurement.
{"material": "amorphous Al₀.₇Ga₀.₃O₁.₂₉N₀.₁₄ on 4H-SiC", "family": "amorphous insulators on GaN and silicon carbide", "design": {"channel": "4H-SiC", "host": "Al", "guest": "Ga", "share": 0.3, "nitrogen": 0.1}, "what": "one cell of amorphous Al₀.₇Ga₀.₃O₁.₂₉N₀.₁₄", "formula": "Al36Ga15N7O66", "method": "Quenched from the melt with the learned potential PET-MAD, which also gave the vibrations, and relaxed with its cell in r²SCAN (our DFT code). The gap with vibrations is from one snapshot, so its difference from the gap at rest is noisy. A gap is at Γ. It passes over one filled level for every 20 anions, and up to as many empty ones that are spread over fewer than ten atoms. The optical permittivity is from r²SCAN in VASP.", "check_against_measurements": {"summary": "Barriers for holes were compared with 18 photoemission values from three groups, mostly of simple oxides on GaN. A change of insulator within one group's values was 0.63 eV off, against 1.03 eV for predicting no change, but among the metal oxides alone it was hardly better than predicting no change. Barriers for electrons failed the same check (1.6 eV off, no better than no change), and oxynitrides, the interface's own dipole and the other properties are unchecked.", "properties": {"barrier for holes": {"bar": "missed, with an error in a change of 0.63 eV, where 0.5 was allowed and predicting no change gives 1.03", "least_change_taken_as_resolved": "0.65 eV"}}, "failed": {"barrier for electrons": "an error in a change of 1.63 eV, against a bar of 0.50 and 1.60 for predicting no change"}}, "known_limit": "Against 12 measured cases on GaN and SiC, ten of this method's conduction edges were within about 0.8 eV, as often high as low. MgO's was about 3 eV too low, and that of an oxide of Al and Ti 1.5 eV too high. So a change in the barrier for electrons between insulators was no better than predicting none.", "caveats": ["By our own rule, a cell is partly crystallised if its cations' strongest Bragg peak is over half a perfect crystal's. Glassy ones have 0.15 to 0.4 of it, and some lie between.", "The hybrid's gaps of these glasses can miss those of real films by about 2 eV either way. Silica's is 9.9 eV against a measured 8.9 (Afanas'ev and Stesmans, 2000), and MgO's barriers on GaN are 2.3 eV for holes and 0.1 for electrons, against a measured 1.2 and 2.8 (Supardan and colleagues, 2019)."], "quench_ps": 14.7, "partly_crystallised": false, "gap_ev": {"r2scan": 3.409, "hse06": 4.456, "dielectric_dependent_pbe0": 5.874, "dielectric_dependent_pbe0_with_vibrations": 5.757}, "cations": {"Al": {"anions_around": 4.444, "median_bond_angstrom": 1.811}, "Ga": {"anions_around": 4.267, "median_bond_angstrom": 1.903}}, "largest_force_left_ev_angstrom": 0.049, "structure_from_learned_potential": {"lattice_angstrom": [[11.262, 0.0, 0.0], [0.0, 11.262, 0.0], [0.0, 0.0, 11.262]], "sites_fractional": [["Al", 0.4217, 0.9704, 0.6574], ["Al", 0.6642, 0.8529, 0.0908], ["O", 0.8277, 0.8445, 0.1344], ["Al", 0.0377, 0.3344, 0.2726], ["N", 0.305, 0.5289, 0.4421], ["O", 0.6247, 0.7918, 0.9446], ["O", 0.7365, 0.1346, 0.4789], ["Al", 0.0461, 0.6358, 0.6989], ["Ga", 0.1385, 0.5698, 0.148], ["O", 0.6358, 0.7513, 0.2122], ["Al", 0.3776, 0.4935, 0.2984], ["O", 0.4985, 0.1556, 0.0762], ["Al", 0.8326, 0.4624, 0.8222], ["O", 0.6736, 0.1838, 0.8947], ["N", 0.1595, 0.8064, 0.5207], ["O", 0.8273, 0.0752, 0.7046], ["Al", 0.8008, 0.6281, 0.5946], ["Ga", 0.3633, 0.5941, 0.0115], ["O", 0.7226, 0.4764, 0.1688], ["Al", 0.6133, 0.5595, 0.4453], ["O", 0.7095, 0.7055, 0.7081], ["O", 0.4108, 0.2725, 0.8719], ["O", 0.3513, 0.6454, 0.6297], ["O", 0.4613, 0.8215, 0.7347], ["Ga", 0.596, 0.803, 0.6409], ["Ga", 0.1544, 0.4585, 0.4483], ["O", 0.0036, 0.4868, 0.0631], ["O", 0.5565, 0.5041, 0.5807], ["Al", 0.4551, 0.9603, 0.3694], ["O", 0.8289, 0.1922, 0.083], ["O", 0.6204, 0.2559, 0.6289], ["Al", 0.9788, 0.0601, 0.6048], ["Al", 0.69, 0.1067, 0.6291], ["Ga", 0.9936, 0.8223, 0.4933], ["O", 0.7754, 0.8308, 0.3795], ["Al", 0.8508, 0.759, 0.2648], ["O", 0.1272, 0.911, 0.9181], ["O", 0.1117, 0.7323, 0.11], ["Al", 0.3284, 0.3941, 0.8138], ["Al", 0.6351, 0.5156, 0.0454], ["O", 0.2481, 0.0632, 0.0868], ["O", 0.6523, 0.2341, 0.2623], ["O", 0.8799, 0.3474, 0.2866], ["Al", 0.7435, 0.7202, 0.8678], ["O", 0.6562, 0.4062, 0.812], ["Al", 0.4829, 0.6893, 0.2162], ["O", 0.9343, 0.7067, 0.6053], ["Al", 0.0681, 0.4668, 0.9178], ["O", 0.7705, 0.5927, 0.4426], ["O", 0.5155, 0.6099, 0.0762], ["N", 0.1592, 0.7226, 0.7818], ["O", 0.9921, 0.7946, 0.3261], ["Ga", 0.1707, 0.7562, 0.9543], ["Al", 0.7912, 0.4792, 0.3156], ["O", 0.7973, 0.4853, 0.6632], ["Al", 0.1098, 0.0489, 0.9867], ["O", 0.418, 0.1274, 0.6861], ["O", 0.8779, 0.6071, 0.24], ["O", 0.5164, 0.5727, 0.3229], ["Al", 0.5686, 0.3053, 0.8916], ["Al", 0.5919, 0.077, 0.9795], ["Al", 0.2137, 0.9429, 0.4568], ["O", 0.3868, 0.3832, 0.6681], ["Al", 0.804, 0.219, 0.2294], ["O", 0.0447, 0.205, 0.6375], ["Al", 0.776, 0.9951, 0.4011], ["Al", 0.1463, 0.2023, 0.4936], ["O", 0.5945, 0.9742, 0.6364], ["O", 0.114, 0.0499, 0.5107], ["O", 0.6771, 0.4051, 0.415], ["O", 0.6097, 0.9656, 0.3824], ["O", 0.5915, 0.7249, 0.4962], ["O", 0.2831, 0.9685, 0.7404], ["O", 0.9785, 0.5484, 0.8108], ["N", 0.3965, 0.3413, 0.2573], ["O", 0.4065, 0.0753, 0.2794], ["O", 0.1707, 0.3843, 0.8225], ["O", 0.037, 0.9937, 0.1303], ["O", 0.1697, 0.1489, 0.8732], ["O", 0.0654, 0.3256, 0.4332], ["Ga", 0.3336, 0.1148, 0.8302], ["Al", 0.1529, 0.8883, 0.7595], ["O", 0.9012, 0.9632, 0.5039], ["Ga", 0.524, 0.2912, 0.169], ["Ga", 0.8577, 0.5503, 0.0866], ["Ga", 0.3335, 0.6908, 0.7841], ["O", 0.2895, 0.2583, 0.514], ["O", 0.8364, 0.0681, 0.2729], ["O", 0.194, 0.9484, 0.2969], ["Ga", 0.0907, 0.8557, 0.2145], ["Ga", 0.468, 0.8557, 0.9286], ["O", 0.5662, 0.3765, 0.0301], ["O", 0.3684, 0.9612, 0.5017], ["O", 0.4685, 0.0203, 0.8906], ["O", 0.2085, 0.1703, 0.3422], ["O", 0.4909, 0.2143, 0.452], ["O", 0.1167, 0.5606, 0.5766], ["O", 0.8597, 0.8184, 0.8666], ["O", 0.0641, 0.2201, 0.1756], ["O", 0.4519, 0.8106, 0.3181], ["Al", 0.6574, 0.4064, 0.6568], ["Al", 0.358, 0.2181, 0.3573], ["O", 0.1973, 0.5465, 0.9936], ["O", 0.1113, 0.4778, 0.279], ["Ga", 0.8922, 0.9609, 0.813], ["N", 0.3416, 0.751, 0.9466], ["Al", 0.4001, 0.5084, 0.5778], ["O", 0.7076, 0.9965, 0.0403], ["Al", 0.153, 0.0969, 0.2177], ["Al", 0.4007, 0.0422, 0.1271], ["Al", 0.2323, 0.6645, 0.5269], ["Al", 0.6192, 0.8092, 0.363], ["N", 0.7642, 0.5713, 0.9463], ["O", 0.3861, 0.5327, 0.8543], ["O", 0.3247, 0.6019, 0.1881], ["O", 0.494, 0.9151, 0.0918], ["O", 0.9382, 0.0695, 0.9321], ["Al", 0.8393, 0.2029, 0.931], ["N", 0.9253, 0.3264, 0.8666], ["Ga", 0.8633, 0.0139, 0.1128], ["O", 0.0211, 0.9517, 0.7103], ["Al", 0.4263, 0.2467, 0.5921], ["Al", 0.6389, 0.2506, 0.4209], ["Ga", 0.0623, 0.2567, 0.7898]]}, "structure_after_r2scan": {"lattice_angstrom": [[10.918, 0.174, -0.129], [0.174, 11.303, 0.177], [-0.129, 0.177, 11.565]], "sites_fractional": [["Al", 0.4144, 0.9743, 0.6528], ["Al", 0.6617, 0.8429, 0.1011], ["O", 0.8278, 0.8314, 0.1369], ["Al", 0.0629, 0.3149, 0.2898], ["N", 0.3017, 0.533, 0.4421], ["O", 0.6189, 0.7909, 0.9599], ["O", 0.7379, 0.1314, 0.4747], ["Al", 0.038, 0.6417, 0.6932], ["Ga", 0.1484, 0.5683, 0.1482], ["O", 0.6315, 0.7486, 0.223], ["Al", 0.3728, 0.4958, 0.3009], ["O", 0.4928, 0.155, 0.0819], ["Al", 0.8267, 0.4741, 0.8206], ["O", 0.6734, 0.1855, 0.8976], ["N", 0.1546, 0.8124, 0.5188], ["O", 0.8266, 0.0804, 0.6944], ["Al", 0.7743, 0.6407, 0.5838], ["Ga", 0.3728, 0.5913, 0.9949], ["O", 0.7275, 0.4756, 0.1689], ["Al", 0.62, 0.5238, 0.4315], ["O", 0.7089, 0.7076, 0.7289], ["O", 0.4161, 0.2739, 0.8648], ["O", 0.3535, 0.644, 0.6267], ["O", 0.4532, 0.8256, 0.7214], ["Ga", 0.602, 0.8126, 0.6532], ["Ga", 0.1463, 0.471, 0.4463], ["O", 0.0144, 0.4877, 0.0591], ["O", 0.5584, 0.4927, 0.5671], ["Al", 0.4532, 0.957, 0.3765], ["O", 0.8234, 0.1751, 0.077], ["O", 0.6149, 0.2549, 0.6365], ["Al", 0.9726, 0.0604, 0.6025], ["Al", 0.6858, 0.1085, 0.6195], ["Ga", 0.9841, 0.8164, 0.4853], ["O", 0.7897, 0.8235, 0.3764], ["Al", 0.8599, 0.7472, 0.2655], ["O", 0.1327, 0.9099, 0.9156], ["O", 0.1126, 0.7324, 0.1048], ["Al", 0.33, 0.3966, 0.8042], ["Al", 0.6356, 0.5166, 0.0483], ["O", 0.236, 0.068, 0.0928], ["O", 0.6728, 0.2293, 0.2472], ["O", 0.8964, 0.3464, 0.2892], ["Al", 0.7424, 0.7277, 0.8791], ["O", 0.6595, 0.4096, 0.8082], ["Al", 0.4726, 0.6929, 0.2246], ["O", 0.9184, 0.7094, 0.5973], ["Al", 0.0699, 0.4717, 0.9151], ["O", 0.7694, 0.5816, 0.4295], ["O", 0.5105, 0.607, 0.0865], ["N", 0.1563, 0.7245, 0.7772], ["O", 0.0063, 0.7818, 0.3217], ["Ga", 0.1677, 0.7496, 0.9493], ["Al", 0.8049, 0.4734, 0.3108], ["O", 0.791, 0.4947, 0.6591], ["Al", 0.1075, 0.0441, 0.9822], ["O", 0.4156, 0.1293, 0.6846], ["O", 0.8912, 0.5984, 0.2375], ["O", 0.5143, 0.5732, 0.3281], ["Al", 0.5717, 0.3129, 0.8892], ["Al", 0.5895, 0.0853, 0.9835], ["Al", 0.202, 0.9504, 0.4574], ["O", 0.3781, 0.3804, 0.6589], ["Al", 0.8436, 0.2125, 0.2217], ["O", 0.0487, 0.2014, 0.6532], ["Al", 0.7769, 0.9908, 0.3998], ["Al", 0.1423, 0.2154, 0.527], ["O", 0.5923, 0.9796, 0.6356], ["O", 0.1057, 0.0689, 0.5011], ["O", 0.6896, 0.3878, 0.404], ["O", 0.6128, 0.9566, 0.3892], ["O", 0.6339, 0.7293, 0.5205], ["O", 0.2776, 0.9765, 0.7372], ["O", 0.9751, 0.5577, 0.8095], ["N", 0.4107, 0.3478, 0.2578], ["O", 0.3998, 0.0747, 0.2853], ["O", 0.1701, 0.3879, 0.8226], ["O", 0.0283, 0.985, 0.1166], ["O", 0.1765, 0.1499, 0.8789], ["O", 0.0659, 0.3338, 0.4505], ["Ga", 0.3368, 0.1166, 0.8264], ["Al", 0.1533, 0.8899, 0.7624], ["O", 0.8999, 0.9611, 0.5042], ["Ga", 0.533, 0.2923, 0.1646], ["Ga", 0.8636, 0.5466, 0.0878], ["Ga", 0.3386, 0.6992, 0.7739], ["O", 0.2945, 0.2441, 0.5035], ["O", 0.8393, 0.0551, 0.2737], ["O", 0.1781, 0.9593, 0.3007], ["Ga", 0.0924, 0.8538, 0.2084], ["Ga", 0.458, 0.8597, 0.9506], ["O", 0.5692, 0.3788, 0.0249], ["O", 0.3614, 0.9679, 0.5009], ["O", 0.4667, 0.0199, 0.9015], ["O", 0.2022, 0.212, 0.3031], ["O", 0.5001, 0.2132, 0.4473], ["O", 0.1131, 0.5688, 0.5748], ["O", 0.8504, 0.8362, 0.8776], ["O", 0.0149, 0.1975, 0.2002], ["O", 0.4529, 0.8048, 0.3393], ["Al", 0.6612, 0.4019, 0.6576], ["Al", 0.3584, 0.2238, 0.352], ["O", 0.2073, 0.5475, 0.994], ["O", 0.1275, 0.4639, 0.2752], ["Ga", 0.8917, 0.9696, 0.8097], ["N", 0.3433, 0.7474, 0.9343], ["Al", 0.3985, 0.5084, 0.5741], ["O", 0.6916, 0.9893, 0.0555], ["Al", 0.1412, 0.0974, 0.2178], ["Al", 0.3936, 0.0452, 0.1358], ["Al", 0.2308, 0.6702, 0.5246], ["Al", 0.6274, 0.7982, 0.3747], ["N", 0.7633, 0.5736, 0.9507], ["O", 0.3939, 0.5307, 0.8448], ["O", 0.3181, 0.6137, 0.2009], ["O", 0.4675, 0.9035, 0.1086], ["O", 0.9485, 0.0837, 0.9114], ["Al", 0.8417, 0.2075, 0.9328], ["N", 0.9232, 0.3357, 0.8719], ["Ga", 0.8521, 0.0029, 0.1214], ["O", 0.0183, 0.9508, 0.7071], ["Al", 0.4378, 0.2455, 0.5869], ["Al", 0.6465, 0.2408, 0.3957], ["Ga", 0.059, 0.2572, 0.8012]]}, "run_times": ["r²SCAN and HSE06 on the channel's crystal in our DFT code (8 atoms): 8 s on 16 vCPUs (Intel Xeon).", "melt, quench and vibrations of the glass with PET-MAD, 6 runs (124 atoms): 2,344 to 2,467 s each on 4 vCPUs (AMD EPYC).", "r²SCAN relaxation of the glass in our DFT code, 6 runs (124 atoms): 138 to 359 s each on 16 vCPUs (AMD EPYC).", "levels of the glass in our DFT code, once with HSE06 and twice with dielectric-dependent PBE0, 6 runs (124 atoms): 211 to 644 s each on 16 vCPUs (AMD EPYC, Intel Xeon).", "melt and quench of the insulator on the channel with PET-MAD, 10 runs (301 atoms): 764 to 3,378 s each on 16 vCPUs (AMD EPYC, Intel Xeon).", "r²SCAN relaxation of the stack in our DFT code, 10 runs (397 atoms): 157 to 573 s each on 16 vCPUs (AMD EPYC, Intel Xeon)."]}